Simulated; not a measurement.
{"formula": "KLaFe(CN)6", "space_group": "P-31c", "property": "dielectric response", "method": {"name": "r²SCAN perturbation theory, at 0 K", "program": "dft", "known_error": "In our tests against measurements, in r²SCAN, electronic permittivities under 5, in transition metals' compounds, were typically 10% off (4 crystals), and static ones under 20 were 4% off (85, mostly measured at room temperature)."}, "notes": ["The indices and the reflectance, at normal incidence, hold well below the gap and above the vibrations, and the polarisability is by Clausius and Mossotti's relation. A single permittivity is a mean over directions, and the single index and the reflectance follow from the mean electronic permittivity. The principal indices are listed lowest first, and the birefringence is their spread.", "Tensors have x along a and y in the plane of a and b, and a Born tensor is that of the atom at its site's listed position, with a row for each direction of the field.", "The listed frequencies are harmonic, at Γ and transverse, with each degenerate set given once. Stability away from Γ wasn't calculated.", "The remaining notes are on the crystal's structure and ground state.", "The gap in r²SCAN is typically 20 to 30% too narrow, by our tests."], "structure": {"cell": {"a": 7.164, "c": 12.322}, "sites": [["K", "2c", "1/3", "2/3", 0.25], ["La", "2d", "2/3", "1/3", 0.25], ["Fe", "2b", 0, 0, 0], ["C", "12i", 0.0225, 0.2246, 0.5871], ["N", "12i", 0.038, 0.3666, 0.6411]], "relaxed_in": "r²SCAN", "starting_structure": "a measured one from the Crystallography Open Database"}, "values": {"static_permittivity": 6.03, "electronic_permittivity": 2.98, "ionic_permittivity": 3.05, "refractive_index": 1.73, "principal_refractive_indices": [1.724, 1.724, 1.736], "birefringence": 0.012, "reflectance_below_the_gap": 0.071, "electronic_polarisability_Å3_per_formula_unit": 26.0, "static_permittivity_tensor": [[5.99, 0, 0], [0, 5.99, 0], [0, 0, 6.12]], "electronic_permittivity_tensor": [[2.97, 0, 0], [0, 2.97, 0], [0, 0, 3.01]], "born_charges_e": [{"site": "K", "mean": 1.23, "tensor": [[1.28, 0, 0], [0, 1.28, 0], [0, 0, 1.14]]}, {"site": "La", "mean": 4.56, "tensor": [[4.6, 0, 0], [0, 4.6, 0], [0, 0, 4.47]]}, {"site": "Fe", "mean": -2.94, "tensor": [[-2.85, 0.36, 0], [-0.36, -2.85, 0], [0, 0, -3.11]]}, {"site": "C", "mean": 1.21, "tensor": [[0.58, -0.41, -0.33], [-0.7, 1.78, 1.06], [-0.53, 1.11, 1.26]]}, {"site": "N", "mean": -1.68, "tensor": [[-0.92, 0.21, 0.22], [0.15, -2.45, -1.36], [0.17, -1.43, -1.68]]}], "infrared_active_frequencies_cm-1": [56, 73, 111, 121, 122, 134, 137, 152, 225, 241, 248, 469, 471, 472, 507, 508, 520, 631, 637, 638, 2062, 2063, 2065], "permittivity_that_each_adds": [0.01, 0.04, 0.88, 0.03, 0.4, 0.17, 0.29, 0.11, 0.23, 0.57, 0.02, 0.02, 0.04, 0.0, 0.0, 0.0, 0.01, 0.03, 0.02, 0.05, 0.0, 0.05, 0.08], "other_optical_frequencies_cm-1": [26, 58, 82, 83, 113, 116, 136, 155, 157, 163, 215, 218, 221, 229, 283, 369, 370, 382, 391, 472, 474, 476, 476, 492, 529, 538, 538, 546, 548, 642, 2082, 2084, 2112, 2161, 2162], "highest_polar_longitudinal_frequency_cm-1": 2110}, "ground_state": {"method": "r²SCAN", "program": "dft", "energy_above_hull_meV_per_atom": 131, "magnetic_order": "none"}, "notes_on_the_results": {"notes": ["Of the 3.05 that the ions add to the mean permittivity, 0.88 comes from the vibration at 111 cm⁻¹ (kinetic energy 38% La, 27% N, 19% Fe and 15% C), 0.57 from that at 241 cm⁻¹ (64% N, 15% La, 11% Fe and 10% C) and 0.40 from that at 122 cm⁻¹ (30% K, 24% Fe, 19% N, 15% C and 12% La). The polar vibrations' mean frequency, weighted by what each adds and taken over inverse squares, is 143 cm⁻¹. That leaves out those under 111 cm⁻¹, which together add only 0.05.", "The lowest optical vibration's kinetic energy is 45% La, 34% K and 16% N, and the highest one's 56% C and 44% N.", "The structure's symmetry forbids piezoelectricity."]}, "run_times": {"this_property": ["r²SCAN DFPT Γ-point phonons, permittivity and Born charges with their ground state (30 atoms, 32 k-points, further k-points of its own for the field's response): 1.7 min on 16 vCPUs (AMD EPYC)."]}}